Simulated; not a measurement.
{"formula": "MgTiPd2Al2", "space_group": "P-3m1", "property": "relaxed structure and formation energy", "method": {"name": "r²SCAN", "program": "dft", "known_error": "On alloys and other crystals with few anions or none in our tests, it missed measured formation enthalpies by 0.05 eV per atom and volumes by 1.5% on average. Its competing phases and elements may have used any of our builds. Put on one zero, their energies agreed within 0.13 meV per atom in nine of ten, but about one magnetic run in fifty ended in another state."}, "notes": ["A learned potential took the relaxation's first steps, and DFT finished it. No distortion of lower symmetry was looked for, except any that an order of spins or orbitals brings, so the crystal may be unstable against one.", "The hull is built from a list of measured and predicted phases of these elements, in the same method. Most of those were relaxed by a learned potential and then loosely by DFT, which in a few left the potential's cell as it was.", "In our tests the cohesive energies of 22 transition metals missed by 0.4 eV per atom on average, and a compound carries its elements' errors in proportion.", "The states at the Fermi level are averaged over about 0.1 eV.", "Our list of phases has no other structure of this formula, so none was compared."], "caution": "Some of these results are doubtful; see the notes after them.", "values": {"formation_energy_eV_per_atom": -0.616, "energy_above_hull_meV_per_atom": 96, "cohesive_energy_eV_per_atom": 4.25, "band_gap_eV": 0.0, "states_at_fermi_level_per_eV_per_atom": 0.58, "unenhanced_sommerfeld_coefficient_mJ_per_K2_per_mol_of_atoms": 1.36, "density_g_per_cm3": 5.9, "volume_Å3_per_atom": 15.9, "magnetic_order": "antiferromagnetic", "kind_of_order_is_decided_in_this_method": false, "net_moment_μB_per_formula_unit": 0.0, "dimensions_of_bonding": 3, "is_polar": false, "nearest_neighbours_Å": {"Pd–Al": 2.53, "Ti–Al": 2.86, "Mg–Ti": 2.88}, "neighbours": {"Mg": "2 Ti at 2.88 Å, 6 Pd at 2.92 Å and 6 Al at 2.95 Å", "Ti": "6 Al at 2.86 Å, 2 Mg at 2.88 Å and 6 Pd at 2.89 Å", "Pd": "5 Al (3 at 2.53, 1 at 2.76 and 1 at 3.00 Å), 3 Ti at 2.89 Å and 3 Mg at 2.92 Å", "Al": "5 Pd (3 at 2.53, 1 at 2.76 and 1 at 3.00 Å), 3 Ti at 2.86 Å and 3 Mg at 2.95 Å"}, "shortest_distances_of_other_pairs_Å": {"Al–Al": 3.69, "Pd–Pd": 3.79}, "lowest_mixture_of_other_formulas": [{"formula": "Ti2PdAl3", "space_group": "P6_3/mmc", "share_of_atoms": 0.5, "formation_energy_eV_per_atom": -0.625, "structure_is_by_analogy": true}, {"formula": "MgPd2Al", "space_group": "P4/mmm", "share_of_atoms": 0.25, "formation_energy_eV_per_atom": -0.838, "structure_is_from": "Alexandria"}, {"formula": "Mg5Pd6Al", "space_group": "Immm", "share_of_atoms": 0.25, "formation_energy_eV_per_atom": -0.761, "structure_is_from": "Alexandria"}], "energy_above_that_mixture_meV_per_atom": 96}, "structure": {"cell": {"a": 4.374, "c": 5.759}, "sites": [["Mg", "1a", 0, 0, 0], ["Ti", "1b", 0, 0, 0.5], ["Pd", "2d", "1/3", "2/3", 0.2551], ["Al", "2d", "1/3", "2/3", 0.7339]], "relaxed_in": "r²SCAN", "before_relaxation": {"source": "a calculated one from the Alexandria database", "space_group": "P-3m1", "cell": {"a": 4.4, "c": 5.78}, "sites": [["Mg", "1a", 0, 0, 0], ["Ti", "1b", 0, 0, 0.5], ["Pd", "2d", "1/3", "2/3", 0.2539], ["Al", "2d", "1/3", "2/3", 0.732]]}}, "notes_on_the_results": {"notes": ["The formation energy is relative to hcp Mg, ω-Ti (lower in r²SCAN than its usual form), fcc Pd (ferromagnetic in r²SCAN, unlike the real metal; the moments lower that metal by about 10 meV per Pd atom) and fcc Al.", "The magnetic order is undecided, since the lowest states are too close to rank with confidence. Only some starts reach its moments, and DFT often gives such a metal moments that the real one lacks, so this one's may not be real."]}, "run_times": {"relaxation_and_ground_state": ["The learned potential PET-MAD, first guess at the structure, which DFT may not use (6 atoms): 12 s on 4 vCPUs (Intel Xeon).", "r²SCAN single point, 8 runs: from 7 s (6 atoms, 108 k-points, spin-polarised) to 25 s (12 atoms, 192 k-points, spin-polarised, light settings) on 4 vCPUs, summing to 79 s.", "r²SCAN single point, 3 runs (12 atoms, spin-polarised): from 9 s to 34 s (both of those: 192 k-points, light settings) on 16 vCPUs, summing to 55 s.", "r²SCAN relaxation, 2 runs (6 atoms, 525 k-points): 9 s (3 steps) and 11 s (5 steps) on 4 vCPUs (AMD EPYC).", "r²SCAN relaxation, 2 runs (4 steps): 5 s (6 atoms, 972 k-points) and 22 s (12 atoms, 486 k-points, spin-polarised) on 16 vCPUs (AMD EPYC).", "r²SCAN single point with band energies (12 atoms, 486 k-points, bands at 335 k-points, spin-polarised): 20 s on 16 vCPUs (AMD EPYC).", "Together these used 35 vCPU-minutes."]}}